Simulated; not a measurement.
{"formula": "Cr2AlC", "space_group": "P6_3/mmc", "property": "relaxed structure and ground state", "method": {"name": "MS2", "program": "VASP 6.6.1", "in_general": "The crystal is relaxed with density functional theory in VASP, a plane-wave PAW code, using MS2, a meta-GGA functional, with spin. DFT starts from a learned potential's guess (PET-MAD or PET-OMat) where that lies near the starting structure, and from the starting structure too where the guess goes far. A few collinear magnetic orders are tried wherever a moment survives, and the relaxation keeps the starting symmetry unless such an order lowers it. All this is at 0 K, for perfectly ordered crystals, without zero-point energy, spin–orbit coupling, a Hubbard U or long-range dispersion forces. VASP gives the energies, forces and stresses, and our own optimiser moves the atoms and the cell, with the stress corrected for the finite cutoff. In our tests, runs on one structure settled in states up to 0.17 eV per atom apart, and volumes were up to 8% too small.", "caveats": ["In our tests on magnetic metals, MS2's runs in VASP on one structure settled in states up to 0.17 eV per atom apart."]}, "caution": "Some of these results are doubtful; see the notes after them.", "values": {"volume_Å3_per_atom": 11.21, "density_g_per_cm3": 5.3, "formation_energy_eV_per_atom": -0.076, "band_gap_eV": 0.0, "magnetic_order": "antiferromagnetic", "net_spin_moment_μB_per_formula_unit": 0.0, "largest_atomic_spin_moment_μB": 1.18}, "structure": {"cell": {"a": 2.845, "c": 12.788}, "sites": [["Cr", "4f", "1/3", "2/3", 0.5859], ["Al", "2c", "1/3", "2/3", 0.25], ["C", "2a", 0, 0, 0]], "relaxed_in": "MS2", "starting_structure": "a calculated one from the Materials Project", "before_relaxation": {"space_group": "P6_3/mmc", "cell": {"a": 2.825, "c": 12.601}, "sites": [["Cr", "4f", "1/3", "2/3", 0.5851], ["Al", "2c", "1/3", "2/3", 0.25], ["C", "2a", 0, 0, 0]]}}, "notes_on_the_results": {"notes": ["Relaxed Cr₂AlC: space group P6_3/mmc, 8 atoms in the primitive cell, 11.21 Å³ per atom, 5.30 g/cm³", "Neighbours: Cr has 3 C at 1.98 Å, 3 Al at 2.66 Å and 9 Cr (3 at 2.74 and 6 at 2.85 Å). Al has 6 Cr at 2.66 Å and 6 Al at 2.85 Å [anticuboctahedron]. C has 6 Cr at 1.98 Å [CCr₆ octahedron].", "Formation energy: −0.076 eV per atom, from antiferromagnetic bcc Cr (space group Im-3m), fcc Al (space group Fm-3m) and graphite (space group P6_3/mmc).", "Magnetism: antiferromagnetic, with no net moment. Spins are opposed in 2/3 of the Cr–Cr pairs at 2.74 Å and in 2/3 at 2.85 Å. The spins form alternating (110) layers, 1.4 Å apart. The moments within atomic spheres, whose radii are about 0.4 of each atom's shortest bond and so grow with it, are Cr ±1.18, C ±0.09 μB.", "This is the lowest state found from 15 collinear starts. On the structure relaxed from parallel spins, rougher runs with fewer k-points give the states these energies in meV per Cr, by the share of Cr–Cr pairs that are opposed: this order (2/3 at 2.69 Å and none at 4.18 Å), −43; 1/3 at 2.69 Å and none at 4.18 Å (0.7 μB on Cr), −37; parallel (0.7 μB on Cr), 0; parallel (0.3 to 1.3 μB on only 3/4 of the Cr), +17.8; all at 2.69 Å and all at 4.18 Å (0.5 μB on Cr), +35. With each relaxed and with the full k-points, this state lies 58 meV per Cr below parallel spins. The list leaves out further states, from +36 up.", "This order shifts atoms by up to 0.03 Å, which is averaged out in the structure above.", "Band gap (MS2): none, so it is a metal. The density of states at the Fermi level, averaged over about 0.1 eV, is 0.42 per eV per atom."]}, "run_times": {"this_calculation": ["VASP, MS2 single point, 14 runs (8 atoms, light settings): from 96 s (363 k-points) to 58 min (363 k-points, spin-polarised) on 4 vCPUs, summing to 2.5 h.", "VASP, MS2 single point, 10 runs (spin-polarised): from 4.7 min (8 atoms, 784 k-points) to 24 min (16 atoms, 294 k-points) on 16 vCPUs, summing to 2.2 h.", "The learned potential PET-OMat, finite-difference Hessian to precondition DFT's relaxation, 6 runs: from 7 s to 11 s (both of those: 8 atoms) on 4 vCPUs (AMD EPYC), summing to 54 s.", "VASP, MS2 relaxation, 4 runs (spin-polarised): from 11 min (8 atoms, 300 k-points, 6 steps) to 27 min (16 atoms, 108 k-points, 5 steps) on 16 vCPUs, summing to 82 min.", "VASP, MS2 relaxation, 2 runs (16 atoms, 294 k-points, spin-polarised, 3 steps): 18 to 30 min each on 32 vCPUs.", "VASP, MS2 single point with band energies (16 atoms, 294 k-points, bands at 138 k-points, spin-polarised): 43 min on 16 vCPUs (AMD EPYC).", "Together these used 104 vCPU-hours."]}}